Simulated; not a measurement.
{"material": "amorphous Ga₀.₉Si₀.₁O₁.₅₅ on SiGe", "family": "amorphous insulators on silicon, germanium and other cubic channels", "design": {"channel": "SiGe", "host": "Ga", "guest": "Si", "share": 0.1, "nitrogen": 0}, "what": "band alignment of amorphous Ga₀.₉Si₀.₁O₁.₅₅ and SiGe(001), as the mean of 10 stacks", "method": "A stack is periodic, with two abrupt interfaces on SiGe(001), and has no native oxide, interlayer, hydrogen or fixed charge. The insulator has just enough extra anions to take the electrons of the faces' cut bonds. The channel is an unstrained, ordered cell of eight atoms, and not a random alloy. The insulator was melted and quenched between the faces by the learned potential PET-MAD, with every mass set to 25 u, under restraints that keep the channel whole, its back bonds free of anions, the anions apart and the film unpolarised. Then r²SCAN relaxed it for up to about eight steps at one k-point, with the channel's inner planes held, and lined up the two sides by the potentials at their atoms. The insulator's edges are medians over 6 cells of the glass alone, which PET-MAD quenched and r²SCAN relaxed. They are from PBE0 with 1/ε∞ of exact exchange, in one snapshot of PET-MAD's zero-point and 300 K vibrations. The channel's edges are HSE06's at r²SCAN's lattice, with the valence edge raised as spin–orbit coupling raises r²SCAN's. The code is our DFT code, but for the channel's lattice and spin–orbit shift and the glass's ε∞, which are VASP's. The optical permittivity is from r²SCAN in VASP.", "check_against_measurements": {"summary": "This method failed its check, against internal photoemission from one group on 12 channels and photoemission from seven groups on silicon. Between channels, a change in the insulator's conduction edge over the channel's valence edge was 0.68 eV off (root mean square), where 0.5 was allowed and predicting no change gives 0.70. A change of insulator was 0.69 eV off for electrons, against 0.64, and 0.87 for holes, against 0.92. Without silica, both were about twice as far off as predicting no change. Against internal photoemission, the conduction edges of insulators other than silica lay 0.5 eV too low on silicon, on average, and 0.5 eV too high on germanium. Barriers for holes were 0.7 eV too high on average, and Al₂O₃'s and HfO₂'s on silicon 0.9 to 2.3 eV too high. Nine of the alloy channels weren't compared, SiGe among them. The channel's gap, which the barrier for electrons subtracts, is unchecked, as are the density, the permittivity and the bonds.", "properties": {}}, "caveats": ["The potential feels no long-range field, and it sets where the ions near the interface end up, and so the interface's dipole. Melting eight pairs again in r²SCAN moved their mean barriers by up to 0.7 eV, and the standard errors leave that out.", "A stack has a gap if r²SCAN gives it over 0.3 eV at its one k-point. The others are averaged in, and the mean is unsound if they are the majority.", "By our own rule, a cell is partly crystallised if its cations' strongest Bragg peak is over half a perfect crystal's. Glassy ones have 0.15 to 0.4 of it, and some lie between.", "The hybrid's gaps of these glasses can miss those of real films by about 2 eV either way. Silica's is 9.9 eV against a measured 8.9 (Afanas'ev and Stesmans, 2000)."], "percent_of_stacks_with_a_gap": 30.0, "channel_gap_ev": 0.881, "values": {"electron_barrier_ev": null, "hole_barrier_ev": null, "insulator_gap_ev": 5.165, "density_g_cm3": 4.501, "optical_permittivity": 3.117}, "standard_errors_of_sampling": {"electron_barrier_ev": 0.108, "hole_barrier_ev": 0.119, "insulator_gap_ev": 0.106, "density_g_cm3": 0.07, "optical_permittivity": 0.043}, "standard_deviation_between_stacks_ev": 0.302, "with_the_glass_edges_from": {"r2scan": {"electron_barrier_ev": null, "hole_barrier_ev": null}, "hse06": {"electron_barrier_ev": null, "hole_barrier_ev": null}, "dielectric_dependent_pbe0_at_rest": {"electron_barrier_ev": null, "hole_barrier_ev": null}}, "partly_crystallised_but_counted_with_the_rest": {"stacks": "0 of 10", "cells_of_the_glass": "0 of 6"}, "definitions": "The barrier for holes is the channel's valence edge less the insulator's, and that for electrons is the insulator's conduction edge less the channel's. By our own rule, the glass's valence edge passes over one filled level for every 20 anions, which in oxides usually puts it 0.2 to 0.7 eV under the highest, and with nitrogen can put it further. Its conduction edge passes over up to as many empty levels that are spread over fewer than ten atoms.", "notes_on_the_results": {"why_null": "Most of this design's stacks have no gap, so charge can cross their interfaces and pin the line-up. The mean barriers are left null, as are those of each stack with no gap."}, "run_times": ["r²SCAN and HSE06 on the channel's crystal in our DFT code (8 atoms): 40 s on 16 vCPUs (AMD EPYC).", "melt, quench and vibrations of the glass with PET-MAD, 6 runs (125 atoms): 2,671 to 3,158 s each on 4 vCPUs (AMD EPYC).", "r²SCAN relaxation of the glass in our DFT code, 6 runs (125 atoms): 157 to 601 s each on 16 vCPUs (AMD EPYC, Intel Xeon).", "levels of the glass in our DFT code, once with HSE06 and twice with dielectric-dependent PBE0, 6 runs (125 atoms): 372 to 672 s each on 16 vCPUs (AMD EPYC).", "melt and quench of the insulator on the channel with PET-MAD, 10 runs (247 atoms): 687 to 1,580 s each on 16 vCPUs (AMD EPYC, Intel Xeon).", "r²SCAN relaxation of the stack in our DFT code, 10 runs (247 atoms): 205 to 634 s each on 16 vCPUs (AMD EPYC, Intel Xeon)."]}